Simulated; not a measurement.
{"formula": "AuZn2", "space_group": "Pnma", "property": "Mössbauer parameters", "of": {"nucleus": "197Au"}, "method": {"name": "r²SCAN", "program": "dft", "known_error": "Those of linear gold(I) were 11 to 38% too small, and those of square-planar gold(III) up to 1.9 mm/s off, most of all where the measured one is near zero."}, "notes": ["Spin–orbit coupling is left out, which can move the gradients at and beside Au. In our tests it moved some heavy elements' by next to nothing, and Bi's in Bi₂Se₃ by over half.", "The line was fitted to shifts from −1.47 to +2.45 mm/s, so one outside that range may be further off."], "structure": {"cell": {"a": 5.23, "b": 4.254, "c": 8.344}, "sites": [["Au", "4c", 0.2169, 0.25, 0.1537], ["Zn", "4c", 0.1085, 0.25, 0.8273], ["Zn", "4c", 0.1779, 0.25, 0.4771]], "relaxed_in": "r²SCAN", "starting_structure": "a calculated one from the Alexandria database"}, "values": {"sites": {"Au": {"isomer_shift_mm_per_s": null, "quadrupole_splitting_mm_per_s": 0.88, "Vzz_1e21_V_per_m2": 8.24, "asymmetry": 0.16, "Vzz_axis": "at 39° to its shortest bond (to Zn)"}}}, "ground_state": {"method": "r²SCAN", "program": "dft", "energy_above_hull_meV_per_atom": 0, "magnetic_order": "none"}, "notes_on_the_results": {"notes": ["The parameters are for atoms at rest. Velocities are for the γ ray of 77.3 keV. The splitting has the sign of eQVzz, for the ground level's tabulated quadrupole moment Q of +547 mb (Stone, IAEA, INDC(NDS)-0833, 2021).", "At Au the isomer shift comes out as +2.80 mm/s.", "At Au, a coarser mesh of k-points changes the quadrupole splitting by 0.05 mm/s.", "By Löwdin's projections in the DFT code, Au's d orbitals hold 9.77 electrons, and dxy + dx²−y² − (dxz + dyz)/2 − dz² is −0.02, with z along the axis of Vzz. These counts move charge from anions to cations, so they compare only between sites with like neighbours, and to about 0.03 electron. A positive imbalance makes Vzz more positive, but uneven p orbitals, which aren't counted, often outweigh it.", "The isomer shift is against a source in Pt, from the density at the nucleus by a straight line that is fitted to the measured shifts of 12 sites. It misses those by nearly a fifth of their range, so the shift isn't given as a value."]}, "run_times": {"this_property": ["r²SCAN single point with electric field gradients (12 atoms, 990 k-points): 2.0 min on 4 vCPUs (Intel Xeon).", "r²SCAN single point with electric field gradients on a coarser k-mesh as a check (12 atoms, 480 k-points): 21 s on 4 vCPUs (Intel Xeon).", "r²SCAN single point (12 atoms, 480 k-points): 66 s on 4 vCPUs (Intel Xeon).", "Together these used 14 vCPU-minutes."]}}